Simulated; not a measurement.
{"formula": "Y8Ge3Se3S", "space_group": "R-3m", "property": "relaxed structure and formation energy", "method": {"name": "r²SCAN+rVV10", "program": "dft"}, "notes": ["A learned potential took the relaxation's first steps, and DFT finished it. No distortion of lower symmetry was looked for, except any that an order of spins or orbitals brings, so the crystal may be unstable against one.", "The hull is built from a list of measured and predicted phases of these elements, in the same method. Most of those were relaxed by a learned potential and then loosely by DFT, which in a few left the potential's cell as it was.", "In our tests the cohesive energies of 22 transition metals missed by 0.4 eV per atom on average, and a compound carries its elements' errors in proportion.", "The states at the Fermi level are averaged over about 0.1 eV.", "A label such as Y1 counts that element's sites, in the structure's order.", "Our list of phases has no other structure of this formula, so none was compared."], "values": {"formation_energy_eV_per_atom": -1.602, "energy_above_hull_meV_per_atom": 68, "cohesive_energy_eV_per_atom": 5.48, "band_gap_eV": 0.0, "states_at_fermi_level_per_eV_per_atom": 0.33, "unenhanced_sommerfeld_coefficient_mJ_per_K2_per_mol_of_atoms": 0.79, "density_g_per_cm3": 5.23, "volume_Å3_per_atom": 25.37, "magnetic_order": "none", "dimensions_of_bonding": 3, "is_polar": false, "nearest_neighbours_Å": {"Y–Ge": 2.83, "Y–S": 2.85, "Y–Se": 2.92}, "neighbours": {"Y1": "3 Ge at 2.83 Å and 3 Se at 2.92 Å", "Y2": "2 Ge at 2.83 Å, 1 S at 2.85 Å and 2 Se at 2.93 Å", "Ge": "6 Y at 2.83 Å [octahedron]", "Se": "6 Y (2 at 2.92 and 4 at 2.93 Å) [SeY₆ octahedron]", "S": "6 Y at 2.85 Å [SY₆ octahedron]"}, "shortest_distances_of_other_pairs_Å": {"Y–Y": 3.93}, "lowest_mixture_of_other_formulas": [{"formula": "Y3GeSe2", "space_group": "Immm", "share_of_atoms": 0.6, "formation_energy_eV_per_atom": -1.843, "structure_is_from": "OQMD"}, {"formula": "Y5Ge3", "space_group": "P6_3/mcm", "share_of_atoms": 0.207, "formation_energy_eV_per_atom": -0.948, "structure_is_from": "the Materials Project"}, {"formula": "Y4GeS3", "space_group": "I4/mmm", "share_of_atoms": 0.178, "formation_energy_eV_per_atom": -2.073, "structure_is_by_analogy": true}, {"formula": "Y", "share_of_atoms": 0.015}], "energy_above_that_mixture_meV_per_atom": 68}, "structure": {"cell": {"a": 8.154, "c": 19.827}, "sites": [["Y", "6c", 0, 0, 0.2461], ["Y", "18h", 0.1654, 0.8346, 0.087], ["Ge", "9d", 0.5, 0, 0.5], ["Se", "9e", 0.5, 0, 0], ["S", "3b", 0, 0, 0.5]], "relaxed_in": "r²SCAN+rVV10", "before_relaxation": {"source": "a calculated one from the Alexandria database", "space_group": "R-3m", "cell": {"a": 8.188, "c": 19.981}, "sites": [["Y", "6c", 0, 0, 0.2466], ["Y", "18h", 0.1656, 0.8344, 0.087], ["Ge", "9d", 0.5, 0, 0.5], ["Se", "9e", 0.5, 0, 0], ["S", "3b", 0, 0, 0.5]]}}, "notes_on_the_results": {"notes": ["Through its 3 Se, Y1 shares edges with 3 Y, and corners with 9 Y (Y–Se–Y 88 to 180°). Through its 2 Se and 1 S, Y2 shares edges with 3 Y, and corners with 9 Y (Y–S/Se–Y 88 to 180°). That count leaves out Ge.", "The formation energy is relative to hcp Y (ferromagnetic in r²SCAN+rVV10, unlike the real metal; the moments lower that metal by about 40 meV per Y atom), diamond Ge, trigonal Se and orthorhombic S₈.", "No lower state came from starting with parallel spins. The first, coarse run had moments, which died in the relaxation."], "on_the_method": {"known_error": "On compounds with a large volume per atom in our tests, it missed measured formation enthalpies by 0.06 eV per atom and volumes by 1.7% on average. Its competing phases and elements may have used any of our builds. Put on one zero, their energies agreed within 0.13 meV per atom in nine of ten, but about one magnetic run in fifty ended in another state."}}, "run_times": {"relaxation_and_ground_state": ["The learned potential PET-MAD, first guess at the structure, which DFT may not use (15 atoms): 13 s on 4 vCPUs (Intel Xeon).", "r²SCAN+rVV10 single point, 2 runs (15 atoms): 17 s (108 k-points, light settings) and 19 s (3×3×3 k-mesh, spin-polarised) on 4 vCPUs (Intel Xeon).", "r²SCAN+rVV10 single point, 3 runs (15 atoms): from 10 s to 20 s (both of those: 108 k-points, spin-polarised, light settings) on 16 vCPUs (Intel Xeon), summing to 41 s.", "r²SCAN+rVV10 relaxation, 2 runs (15 atoms, 5×5×5 k-mesh, spin-polarised, 5 steps): 30 to 35 s each on 16 vCPUs (Intel Xeon).", "r²SCAN+rVV10 single point with band energies (15 atoms, 5×5×5 k-mesh, bands at 65 k-points): 36 s on 16 vCPUs (Intel Xeon).", "Together these used 41 vCPU-minutes."]}}